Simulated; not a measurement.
{"formula": "NiZr2S4", "space_group": "Cm", "property": "Pockels effect", "method": {"name": "r²SCAN perturbation theory for χ⁽²⁾, the Raman tensors, the Born charges and the vibrations at Γ, in a clamped cell at 0 K and at low optical frequency", "program": "The DFT code, with our own scripts for combining those by Veithen, Gonze and Ghosez's formula", "known_error": "The error of these figures isn't known, since our tests against measurement counted no such run."}, "notes": ["A direction in square brackets is a lattice vector's."], "caution": "Some of these results are doubtful; see the notes after them.", "structure": {"cell": {"a": 13.239, "b": 3.687, "c": 6.316, "beta": 118.49}, "sites": [["Ni", "2a", 0, 0, 0], ["Zr", "2a", 0.1767, 0, 0.8499], ["Zr", "2a", 0.6725, 0, 0.3342], ["S", "2a", 0.0494, 0, 0.3883], ["S", "2a", 0.3019, 0, 0.3035], ["S", "2a", 0.5443, 0, 0.8753], ["S", "2a", 0.8029, 0, 0.807]], "relaxed_in": "r²SCAN", "starting_structure": "a calculated one from the Materials Project"}, "values": {"largest_r_pm_per_V": null, "largest_n3r_pm_per_V": null, "largest_n3r_over_the_permittivity_along_the_field_pm_per_V": null}, "ground_state": {"method": "r²SCAN", "program": "dft", "energy_above_hull_meV_per_atom": 0, "magnetic_order": "none"}, "notes_on_the_results": {"notes": ["This run failed a check, so its figures are only in these notes, as calculated, and aren't given as values. In r²SCAN the gap is only 0.18 eV, under our limit of 0.3 eV, below which a response of third order may be far off. In r²SCAN the least direct gap is only 0.18 eV, under our limit of 0.7 eV, below which a response of third order depends strongly on the gap, and may not be converged. In r²SCAN the least direct gap is only 0.18 eV, under our limit of 0.3 eV, below which the response to a field may not be converged.", "The electrons' response keeps r²SCAN's own gap, which is about 0.2 eV on its k-mesh, though a mesh can miss the band edges. The cell is clamped, as above its acoustic resonances, so the part that a piezoelectric strain adds is left out.", "r in pm/V, with its electrons' and its ions' parts in brackets, and x along a, y along b and z normal to both: r₁₃ = +9.18 (+2.81, +6.37), r₃₃ = +6.94 (+7.14, −0.20), r₃₁ = −5.71 (−3.61, −2.10), r₅₃ = −3.40 (−3.41, 0.00), r₄₂ = −3.11 (−0.77, −2.34), r₅₁ = +2.76 (+3.41, −0.65), and the other independent entries are smaller.", "The largest coefficient for any polarisation of the light and direction of the field is 12.6 pm/V, for light polarised at θ = 42° from z and φ = 180° from x, and a field at θ = 26° from z and φ = 180° from x. The clamped permittivity along that field is 35.0.", "Of that coefficient, taken as positive, the electrons give +8.55 pm/V and the ions +4.05. The ions' largest parts come from the vibrations at 150 cm⁻¹ (+1.40 pm/V, with its kinetic energy 47% on Ni, 39% on Zr and 14% on S), 222 cm⁻¹ (+1.24 pm/V, with 77% on S and 21% on Zr) and 105 cm⁻¹ (+1.18 pm/V, with 78% on Zr, 11% on Ni and 11% on S).", "The electrons' refractive index n at low frequency is 3.768 for light polarised at θ = 45° from z and φ = 0° from x; 3.977 at θ = 45° from z and φ = 180° from x; 4.098 along b (x lies along a, and z is normal to a and b). A field E changes the refractive index n by −n³rE/2.", "The product n³r reaches 793 pm/V, for about the same light and field as r.", "The ratio of n³r to the clamped permittivity along the field reaches 26.6 pm/V, for light polarised along [1 0 −1] and a field at θ = 31° from z and φ = 0° from x. There n is 3.935, the clamped permittivity is 19.9, and r is 8.68 pm/V, of which the electrons give +6.86 pm/V and the ions +1.82. The ions' largest parts come from the vibrations at 222 cm⁻¹ (+2.21 pm/V, with its kinetic energy 77% on S and 21% on Zr) and 305 cm⁻¹ (−0.76 pm/V, with 83% on S and 17% on Zr).", "The remaining notes are on the crystal's structure and ground state.", "In r²SCAN, a gap as narrow as this crystal's is often half the real one, or less."]}, "run_times": {"this_property": ["r²SCAN DFPT Raman tensors and χ⁽²⁾ with their ground state (7 atoms, 144 k-points, 1,008-point k-mesh for the density and further k-points of its own for the field's response): 15 min on 16 vCPUs (Intel Xeon).", "r²SCAN DFPT Γ-point phonons, permittivity and Born charges with their ground state (7 atoms, 288 k-points, further k-points of its own for the field's response): 74 s on 16 vCPUs (AMD EPYC).", "Together these used 4.3 vCPU-hours."]}}